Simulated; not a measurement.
{"formula": "Ag2CuSbSe4", "space_group": "I-42m", "property": "Raman spectrum", "method": {"name": "harmonic modes at Γ, from force constants by displacements in r²SCAN+rVV10", "program": "The DFT code, with our own scripts for the modes and their symmetries", "known_error": "In our tests on 8 metals, half of 23 measured Raman lines were met within 2.1%, but three were 13 to 15% off."}, "notes": ["Only a few kinds of bond are examined in naming a mode's motion, so it may also stretch others.", "The lines' areas aren't calculated.", "The k-points can move a metal's low modes far: in our tests a denser mesh raised one by half in one metal, and made a large imaginary one real in another.", "The values leave out spin–orbit coupling.", "The remaining notes are on the crystal's structure and ground state.", "r²SCAN+rVV10 puts Cu's and Ag's filled d levels too high, so such a compound's gap is typically 0.6 to 1.1 eV too narrow, and can close."], "caution": "Some of these results are doubtful; see the notes after them.", "structure": {"cell": {"a": 5.709, "c": 12.429}, "sites": [["Ag", "4d", 0, 0.5, 0.25], ["Cu", "2a", 0, 0, 0], ["Sb", "2b", 0, 0, 0.5], ["Se", "8i", 0.2373, 0.2373, 0.1165]], "relaxed_in": "r²SCAN+rVV10", "starting_structure": "a calculated one from the Alexandria database"}, "values": {"lines_allowed_by_symmetry": 14, "strongest_line_cm-1": null, "strongest_line_percent_of_area": null, "strongest_line_efficiency_1e-9_per_cm_per_sr": null, "total_efficiency_1e-9_per_cm_per_sr": null, "lines": [{"frequency_cm-1": 31, "symmetry": "E", "kinetic_energy_and_motion": "Ag 43%, Se 30%, Cu 17%"}, {"frequency_cm-1": 38, "symmetry": "B1", "kinetic_energy_and_motion": "Ag 71%, Se 29%"}, {"frequency_cm-1": 47, "symmetry": "E", "kinetic_energy_and_motion": "Ag 62%, Se 22%"}, {"frequency_cm-1": 71, "symmetry": "B2", "kinetic_energy_and_motion": "Se 41%, Sb 30%, Cu 28%"}, {"frequency_cm-1": 119, "symmetry": "E", "kinetic_energy_and_motion": "Cu 37%, Ag 33%, Se 22%"}, {"frequency_cm-1": 129, "symmetry": "B2", "kinetic_energy_and_motion": "Ag 65%, Cu 18%"}, {"frequency_cm-1": 142, "symmetry": "E", "kinetic_energy_and_motion": "Se 69%, Ag 28%"}, {"frequency_cm-1": 151, "symmetry": "A1", "kinetic_energy_and_motion": "Se 100%; stretches Sb–Se"}, {"frequency_cm-1": 176, "symmetry": "B2", "kinetic_energy_and_motion": "Se 54%, Cu 41%; stretches Cu–Se"}, {"frequency_cm-1": 179, "symmetry": "A1", "kinetic_energy_and_motion": "Se 100%"}, {"frequency_cm-1": 185, "symmetry": "E", "kinetic_energy_and_motion": "Se 63%, Cu 33%; stretches Cu–Se"}, {"frequency_cm-1": 188, "symmetry": "B1", "kinetic_energy_and_motion": "Se 71%, Ag 29%"}, {"frequency_cm-1": 203, "symmetry": "E", "kinetic_energy_and_motion": "Sb 50%, Se 49%; stretches Sb–Se"}, {"frequency_cm-1": 217, "symmetry": "B2", "kinetic_energy_and_motion": "Se 49%, Sb 47%; stretches Sb–Se"}], "optical_modes_by_where_symmetry_allows_them": {"Raman": "2A1 + 2B1", "Raman and infrared": "4B2 + 6E", "neither Raman nor infrared": "A2"}}, "ground_state": {"method": "r²SCAN+rVV10", "program": "dft", "energy_above_hull_meV_per_atom": 58, "magnetic_order": "none"}, "notes_on_the_results": {"notes": ["In r²SCAN+rVV10 the crystal has no gap, so any laser would be in resonance.", "In its harmonic spectrum, by frozen waves, a mode at Γ or on the zone's boundary is too soft, beside the calculation's noise, to be sure of its frequency or that it's real."]}, "run_times": {"this_property": ["r²SCAN+rVV10 finite-difference Γ-point phonons with their ground state (8 atoms, 432 k-points): 5.9 min on 16 vCPUs (AMD EPYC)."]}}